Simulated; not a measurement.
{"formula": "RbEr2Cu3S5", "space_group": "Cmcm", "property": "surface energy and band edges", "of": {"face": "(0 0 1)", "termination": "half a plane of RbCuS, with S at 2.23 Å beneath it as cut"}, "method": {"name": "r²SCAN on a slab, with HSE06 for the band edges that are marked so", "program": "our DFT code", "known_error": "In our tests on ten faces, ionisation energies were on average 0.4 eV off in HSE06 and 0.8 in r²SCAN, and up to 1.1 and 1.7 too low (MgO), and seven faces' affinities 0.3 and 0.4 eV off on average, and up to 0.9 and 1.2; the surface energy is untested."}, "notes": ["The band edges are the crystal's own, and leave out the face's states in the gap.", "The cut leaves half of one plane on each side, and a face that ends in a whole plane can have very different values.", "The cut breaks 11.1 Rb–S (3.29 to 3.45 Å), 3.7 Cu–S (2.56 Å) and 3.7 Er–S (2.64 Å) bonds per nm², besides 7.4 Er–Cu (3.27 Å) contacts, for the two new faces together.", "The band edges leave out the 4f levels of Er, which may really lie in the gap and set the ionisation energy or the affinity.", "The slab is bare and stoichiometric. A learned potential (PET-OMat) chose its cut and starting positions, from which r²SCAN relaxed it, with its middle held. A reconstruction may have been missed.", "The remaining notes are on the crystal's structure and ground state.", "Er is calculated as trivalent, with its 4f electrons held in the core, so their moment and levels are left out. Its PAW file is pslibrary's, regenerated with an added f projector that was set by agreement with VASP.", "r²SCAN puts Cu's and Ag's filled d levels too high, so such a compound's gap is typically 0.6 to 1.1 eV too narrow, and can close."], "structure": {"cell": {"a": 3.912, "b": 13.828, "c": 16.381}, "sites": [["Rb", "4c", 0, 0.0653, 0.25], ["Er", "8f", 0, 0.1929, 0.5933], ["Cu", "4c", 0, 0.3465, 0.25], ["Cu", "8f", 0, 0.4176, 0.5371], ["S", "4c", 0, 0.762, 0.25], ["S", "8f", 0, 0.1676, 0.0687], ["S", "8f", 0, 0.4376, 0.1138]], "relaxed_in": "r²SCAN", "starting_structure": "a measured one from the Crystallography Open Database", "slab": {"atoms": 88, "thickness_A": 32.8, "surface_cell": {"a": 3.91, "b": 13.83, "gamma": 90.0}}}, "values": {"surface_energy_J_per_m2": 0.54, "ionisation_energy_eV": 3.9, "electron_affinity_eV": 2.17, "ionisation_energy_hse06_eV": 4.52, "electron_affinity_hse06_eV": 2.06, "gap_at_face_eV": 1.32, "filled_surface_states_above_valence_top_eV": 0.41, "tensile_surface_stress_averaged_over_directions_N_per_m": 0.2, "outer_atoms_move_out_from_slab_middle_A": {"Rb": -0.1, "Cu": -0.33, "S": 0.11}}, "ground_state": {"method": "r²SCAN", "program": "our DFT code", "energy_above_hull_meV_per_atom": 0, "magnetic_order_without_4f_moments": "none"}, "notes_on_the_results": {"notes": ["Another cut of this face gives 0.46 J/m², as the mean of its two sides."]}, "run_times": {"this_property": ["The learned potential PET-OMat, first guess at the structure, which DFT may not use (22 atoms): 8 s on 4 vCPUs (AMD EPYC).", "The learned potential PET-OMat, screening and relaxations of candidate slabs, 4 runs: from 61 s (at most 128 atoms, 1 face) to 4.9 min (at most 128 atoms, 13 faces) on 16 vCPUs, summing to 9.8 min.", "Our DFT code, r²SCAN relaxation in a fixed cell, 8 runs (cell with vacuum): from 18 s (44 atoms, 5 k-points, 5 steps) to 2.4 min (88 atoms, 10 k-points, 6 steps) on 16 vCPUs (Intel Xeon), summing to 8.8 min.", "Our DFT code, r²SCAN single point, 10 runs: from 21 s (44 atoms, 12 k-points, cell with vacuum) to 2.6 min (132 atoms, 6 k-points, cell with vacuum) on 16 vCPUs (Intel Xeon), summing to 9.7 min.", "Our DFT code, r²SCAN single point, 7 runs: from 31 s (22 atoms, 48 k-points) to 68 s (22 atoms, 18 k-points, cell with vacuum) on 4 vCPUs (Intel Xeon), summing to 5.0 min.", "Our DFT code, r²SCAN single point with band energies, 4 runs (cell with vacuum): from 2.2 min (44 atoms, 18 k-points, bands at 32 k-points) to 6.2 min (132 atoms, 6 k-points, bands at 12 k-points) on 16 vCPUs (Intel Xeon), summing to 16 min.", "Our DFT code, r²SCAN single point with band energies, 2 runs (22 atoms, bands at 1 k-point): 24 s (20 k-points) and 29 s (24 k-points) on 4 vCPUs (Intel Xeon).", "Our DFT code, HSE06 single point with band energies (22 atoms, 24 k-points, bands at 2 k-points): 4.1 min on 16 vCPUs (Intel Xeon).", "Our DFT code, HSE06 single point (88 atoms, 2 k-points, cell with vacuum): 37 min on 32 vCPUs (Intel Xeon).", "Our DFT code, HSE06 single point, 3 runs (cell with vacuum): from 3.5 min (22 atoms, 8 k-points) to 26 min (44 atoms, 4 k-points) on 16 vCPUs (Intel Xeon), summing to 55 min.", "Together these used 48 vCPU-hours.", "These runs were for 4 cuts of its faces together."]}}